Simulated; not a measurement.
{"subject": "Diffusion of Ir along the Σ5 (210)[001] symmetric tilt boundary of Cu (fcc)", "series": ["Solutes and the host's own atoms diffusing along the Σ5 (210)[001] symmetric tilt boundary of Cu (fcc), in which the moving element changes", "Diffusion of Ir along grain boundaries of Cu (fcc), in which the boundary changes", "Diffusion of Ir along the Σ5 (210)[001] symmetric tilt boundary of metals, in which the host changes"], "method": "Plane-wave PAW r²SCAN, at a cutoff of 570 eV, with no spin–orbit coupling, zero-point energy, tunnelling or entropy. The periodic cell has 180 sites and one defect, 8.8 Å from its images. Its size is fixed, as are the atoms at its second boundary, 12.3 Å away. The perfect crystal's cell has 108 sites, and meshes that are about as dense. A learned potential proposed the defect's forms and the hops between them, some of several atoms at once, within about 4.5 Å of the boundary. An optimiser of ours then relaxed on r²SCAN's forces the forms that might be lowest, and the forms and saddles of the lowest routes, aiming at 0.03 eV/Å, on 4 k-points and with a Gaussian smearing of 0.25 eV. Those runs had no spin. It passed by those of the host's hops that the potential, corrected by the case's DFT results, put about 0.3 eV or more under their route's top. Hops in which atoms pass from site to site in a ring round the cell were left out. Each relaxed hop was traced from end to end, in steps that move no atom by more than about 1 Å, so a short one may have no points but its ends and its top. No frequencies were calculated. Each energy is a single point on 27 k-points, with a search for lower electronic states, extrapolated from a smearing of 0.15 eV. There the program solves a few k-points and interpolates to the rest, and the search's trials take a coarser mesh. The other methods are such single points on r²SCAN's deciding structures, on 27 k-points, scaled to their own volume of Cu: PBEsol (360 eV, lengths × 0.9964) and RPBE (360 eV, lengths × 1.0269). Lengths, charges and moments are r²SCAN's. A route is a chain of hops that carries Ir on without end, at least partly along the named direction, and its migration barrier is its highest point over that defect's lowest form. A guest and its vacancy or extra atom travel together, within about half the cell's width, so routes on which they part are left out. Each activation energy counts from the lowest state in its own cell, so where the boundary binds the mover it can have a higher one than the crystal and still carry more. An activation energy adds the cost of forming that defect from the lowest state of Ir in the same cell, with the host's atoms taken from or given to the perfect crystal.", "known_errors": "In random cases without a gap, a second search, twice as hard and on another potential, changed the easiest direction's value by 0.03 eV on average (2% of the mean value), and by over 0.1 eV in 4 of 32, and the other direction's by 0.02 eV on average (1% of the mean value), and by over 0.1 eV in 3 of 32. In tests, mostly of metals' grain boundaries, a new search in a cell of about twice the area changed the easiest direction's value by 0.15 eV on average (8% of the mean value), and by over 0.1 eV in 7 of 12, and the other direction's by 0.13 eV on average (6% of the mean value), and by over 0.1 eV in 3 of 11. One ordered boundary or interface at 0 K isn't a real one, which is more disordered and has many routes.", "lab_check": "This sort missed its lab check, of activation energies in metals. Differences between guests in one metal were off by 0.41 eV, or 148% of their measured size. Differences between metals' self-diffusion were off by 0.50 eV, or 54% of their measured size. Most guests' measurements are of the triple product, which includes segregation, and were compared with the route's top over the guest in the perfect crystal. The median of three of our higher-energy boundaries stood for a polycrystal. Each was taken in its easiest direction, though a real polycrystal needs the harder ones too.", "clean_boundary": {"method": "r²SCAN", "crystal": "fcc", "sigma": 5, "disorientation_deg": 36.87, "energy_J_m2": 0.999, "excess_volume_A": 0.35, "work_of_separation_J_m2": 2.86, "roomiest_hole_radius_A": 2.02, "roomiest_hole_radius_in_the_bulk_A": 1.79, "repeat_in_coincidence_cells": 1, "found_by": "A search of 1,082 trials on interatomic potentials, ranked by the learned PET-MAD, varied the grains' slide, the boundary's number of atoms and its repeat, at the crystal's composition. r²SCAN relaxed the lowest candidates, and this is the lowest of those that ended soundly, or the simplest that ties with it."}, "doubts": ["Some of these results are doubtful; see the notes after them."], "in_the_perfect_crystal": [{"defect": "Ir on a site", "searched": {"PET-MAD": {"starts": 5, "forms": 1}, "r²SCAN": {"forms": 1}}, "forms": [{"form": "A", "Ir": {"neighbours_A": {"Cu": [2.56, 2.56, 2.56, 2.56, 2.56, 2.56, 2.56, 2.56, 2.56, 2.56, 2.56, 2.56]}, "next_atom_beyond_those_A": 3.58, "Voronoi_volume_A3": 11.9, "from_the_nearest_Cu_site_A": 0.0, "Bader_charge_e": -0.68}, "over_the_lowest_form_eV": {"r²SCAN": 0.0}}], "lowest_form_over_the_lowest_state_of_Ir_here_eV": {"r²SCAN": 0.0, "PBEsol": 0.0, "RPBE": 0.0}}, {"defect": "Ir in place of Cu, with one Cu vacancy", "searched": {"PET-MAD": {"starts": 20, "forms": 6, "paths": 9}, "r²SCAN": {"forms": 6, "paths": 1}}, "forms": [{"form": "A", "Ir": {"neighbours_A": {"Cu": [2.55, 2.55, 2.55, 2.55, 2.56, 2.56, 2.56, 2.56, 2.56, 2.57, 2.57, 2.57]}, "next_atom_beyond_those_A": 3.58, "Voronoi_volume_A3": 11.8, "from_the_nearest_Cu_site_A": 0.01, "Bader_charge_e": -0.69}, "emptiest_Cu_site_before_it_was_emptied": {"neighbours_A": {"Cu": [2.53, 2.53, 2.53, 2.53, 2.53, 2.53, 2.53, 2.53, 2.53, 2.53, 2.53, 2.53]}, "next_atom_beyond_those_A": 3.58, "Voronoi_volume_A3": 11.4}, "nearest_atom_to_that_site_now_A": 2.49, "Ir_to_that_A": 3.56, "over_the_lowest_form_eV": {"r²SCAN": 0.0}}, {"form": "B", "Ir": {"neighbours_A": {"Cu": [2.56, 2.56, 2.56, 2.56, 2.56, 2.56, 2.56, 2.56, 2.57, 2.57, 2.57, 2.57]}, "next_atom_beyond_those_A": 3.58, "Voronoi_volume_A3": 11.9, "from_the_nearest_Cu_site_A": 0.01, "Bader_charge_e": -0.68}, "emptiest_Cu_site_before_it_was_emptied": {"neighbours_A": {"Cu": [2.53, 2.53, 2.53, 2.53, 2.53, 2.53, 2.53, 2.53, 2.53, 2.53, 2.53, 2.53]}, "next_atom_beyond_those_A": 3.58, "Voronoi_volume_A3": 11.4}, "nearest_atom_to_that_site_now_A": 2.48, "Ir_to_that_A": 6.68, "over_the_lowest_form_eV": {"r²SCAN": 0.03}}, {"form": "C", "Ir": {"neighbours_A": {"Cu": [2.55, 2.55, 2.56, 2.56, 2.56, 2.56, 2.56, 2.56, 2.56, 2.56, 2.57, 2.57]}, "next_atom_beyond_those_A": 3.57, "Voronoi_volume_A3": 11.9, "from_the_nearest_Cu_site_A": 0.01, "Bader_charge_e": -0.68}, "emptiest_Cu_site_before_it_was_emptied": {"neighbours_A": {"Cu": [2.53, 2.53, 2.53, 2.53, 2.53, 2.53, 2.53, 2.53, 2.53, 2.53, 2.53, 2.53]}, "next_atom_beyond_those_A": 3.58, "Voronoi_volume_A3": 11.4}, "nearest_atom_to_that_site_now_A": 2.49, "Ir_to_that_A": 5.65, "over_the_lowest_form_eV": {"r²SCAN": 0.07}}, {"form": "D", "Ir": {"neighbours_A": {"Cu": [2.52, 2.53, 2.53, 2.53, 2.55, 2.55, 2.57, 2.57, 2.58, 2.58, 2.58]}, "next_atom_beyond_those_A": 3.52, "Voronoi_volume_A3": 12.7, "from_the_nearest_Cu_site_A": 0.05, "Bader_charge_e": -0.65}, "emptiest_Cu_site_before_it_was_emptied": {"neighbours_A": {"Cu": [2.53, 2.53, 2.53, 2.53, 2.53, 2.53, 2.53, 2.53, 2.53, 2.53, 2.53, 2.53]}, "next_atom_beyond_those_A": 3.58, "Voronoi_volume_A3": 11.4}, "nearest_atom_to_that_site_now_A": 2.48, "Ir_to_that_A": 2.48, "over_the_lowest_form_eV": {"r²SCAN": 0.12}}], "lowest_form_over_the_lowest_state_of_Ir_here_eV": {"r²SCAN": 1.1, "PBEsol": 1.21, "RPBE": 0.95}, "main_hops": [{"hop": 1, "between_forms": ["D", "D"], "atoms_that_move_A": [["Ir", 2.44]], "Ir_at_the_top": {"neighbours_A": {"Cu": [2.41, 2.42, 2.42, 2.42, 2.71, 2.71, 2.71, 2.71]}, "next_atom_beyond_those_A": 3.29, "Voronoi_volume_A3": 14.8, "Bader_charge_e": -0.54}, "top_over_its_two_ends_eV": {"r²SCAN": [1.42, 1.42]}, "top_over_the_lowest_form_eV": {"r²SCAN": 1.53}}], "lowest_route_in_any_direction": {"hops_in_a_repeat": 4, "repeat_A": 2.53, "highest_hop": 1, "migration_barrier_eV": {"r²SCAN": 1.53, "PBEsol": 1.52, "RPBE": 1.41}}}, {"defect": "Ir as an interstitial, or on a site beside an interstitial Cu atom", "not_calculated": "The learned potential put this defect's forms, and any routes that it found, over 1 eV above another's."}], "at_the_boundary": [{"defect": "Ir on a site", "searched": {"PET-MAD": {"starts": 22, "forms": 6}, "r²SCAN": {"forms": 2}}, "forms": [{"form": "A", "Ir": {"height_A": 0.0, "neighbours_A": {"Cu": [2.62, 2.62, 2.63, 2.63, 2.64, 2.64, 2.64, 2.64, 2.66, 2.66, 2.67, 2.68]}, "next_atom_beyond_those_A": 3.54, "Voronoi_volume_A3": 13.5, "from_the_nearest_Cu_site_A": 0.02, "Bader_charge_e": -0.62}, "over_the_lowest_form_eV": {"r²SCAN": 0.0}}], "lowest_form_over_the_lowest_state_of_Ir_here_eV": {"r²SCAN": 0.0, "PBEsol": 0.0, "RPBE": 0.0}}, {"defect": "Ir in place of Cu, with one Cu vacancy", "searched": {"PET-MAD": {"starts": 219, "forms": 180, "paths": 197}, "r²SCAN": {"forms": 14, "paths": 8, "further_tops_looked_at": 16}}, "forms": [{"form": "A", "Ir": {"height_A": 0.0, "neighbours_A": {"Cu": [2.62, 2.62, 2.62, 2.62, 2.62, 2.63, 2.63, 2.64, 2.65, 2.66, 2.66, 2.69]}, "next_atom_beyond_those_A": 3.54, "Voronoi_volume_A3": 13.4, "from_the_nearest_Cu_site_A": 0.02, "Bader_charge_e": -0.62}, "emptiest_Cu_site_before_it_was_emptied": {"height_A": 1.13, "neighbours_A": {"Cu": [2.27, 2.4, 2.44, 2.44, 2.45, 2.45, 2.47, 2.62, 2.62, 2.7]}, "next_atom_beyond_those_A": 3.44, "Voronoi_volume_A3": 11.8}, "nearest_atom_to_that_site_now_A": 1.66, "Ir_to_that_A": 4.49, "over_the_lowest_form_eV": {"r²SCAN": 0.0}}, {"form": "B", "Ir": {"height_A": 1.33, "neighbours_A": {"Cu": [2.52, 2.55, 2.58, 2.59, 2.59, 2.62, 2.65, 2.71, 2.83, 2.88, 2.89, 2.91]}, "next_atom_beyond_those_A": 3.17, "Voronoi_volume_A3": 13.8, "from_the_nearest_Cu_site_A": 0.45, "Bader_charge_e": -0.6}, "emptiest_Cu_site_before_it_was_emptied": {"height_A": 1.13, "neighbours_A": {"Cu": [2.27, 2.4, 2.44, 2.44, 2.45, 2.45, 2.47, 2.62, 2.62, 2.7]}, "next_atom_beyond_those_A": 3.44, "Voronoi_volume_A3": 11.8}, "nearest_atom_to_that_site_now_A": 1.6, "Ir_to_that_A": 2.1, "over_the_lowest_form_eV": {"r²SCAN": 0.04}}, {"form": "C", "Ir": {"height_A": 1.31, "neighbours_A": {"Cu": [2.52, 2.55, 2.57, 2.59, 2.6, 2.63, 2.65, 2.7, 2.86, 2.86, 2.92, 2.92, 3.14]}, "next_atom_beyond_those_A": 3.18, "Voronoi_volume_A3": 13.8, "from_the_nearest_Cu_site_A": 0.47, "Bader_charge_e": -0.59}, "emptiest_Cu_site_before_it_was_emptied": {"height_A": 1.13, "neighbours_A": {"Cu": [2.27, 2.4, 2.44, 2.44, 2.45, 2.45, 2.47, 2.62, 2.62, 2.7]}, "next_atom_beyond_those_A": 3.44, "Voronoi_volume_A3": 11.8}, "nearest_atom_to_that_site_now_A": 1.62, "Ir_to_that_A": 2.09, "over_the_lowest_form_eV": {"r²SCAN": 0.06}}, {"form": "D", "Ir": {"height_A": 0.81, "neighbours_A": {"Cu": [2.44, 2.49, 2.53, 2.57, 2.58, 2.6, 2.6, 2.62, 2.64, 2.72, 2.72, 2.76]}, "next_atom_beyond_those_A": 3.5, "Voronoi_volume_A3": 12.4, "from_the_nearest_Cu_site_A": 0.43, "Bader_charge_e": -0.67}, "emptiest_Cu_site_before_it_was_emptied": {"height_A": 1.13, "neighbours_A": {"Cu": [2.27, 2.4, 2.44, 2.44, 2.45, 2.45, 2.47, 2.62, 2.62, 2.7]}, "next_atom_beyond_those_A": 3.44, "Voronoi_volume_A3": 11.8}, "nearest_atom_to_that_site_now_A": 1.47, "Ir_to_that_A": 4.54, "host_atoms_well_off_their_sites": 2, "over_the_lowest_form_eV": {"r²SCAN": 0.34}}, {"form": "E", "Ir": {"height_A": 1.1, "neighbours_A": {"Cu": [2.34, 2.48, 2.5, 2.51, 2.51, 2.52, 2.54, 2.61, 2.63, 2.64]}, "next_atom_beyond_those_A": 3.43, "Voronoi_volume_A3": 12.5, "from_the_nearest_Cu_site_A": 0.04, "Bader_charge_e": -0.67}, "emptiest_Cu_site_before_it_was_emptied": {"height_A": 1.13, "neighbours_A": {"Cu": [2.27, 2.4, 2.44, 2.44, 2.45, 2.45, 2.47, 2.62, 2.62, 2.7]}, "next_atom_beyond_those_A": 3.44, "Voronoi_volume_A3": 11.8}, "nearest_atom_to_that_site_now_A": 1.66, "Ir_to_that_A": 4.37, "over_the_lowest_form_eV": {"r²SCAN": 0.43}}, {"form": "F", "Ir": {"height_A": 1.1, "neighbours_A": {"Cu": [2.35, 2.47, 2.49, 2.49, 2.5, 2.51, 2.57, 2.58, 2.64, 2.64]}, "next_atom_beyond_those_A": 3.43, "Voronoi_volume_A3": 12.5, "from_the_nearest_Cu_site_A": 0.04, "Bader_charge_e": -0.67}, "emptiest_Cu_site_before_it_was_emptied": {"height_A": 1.13, "neighbours_A": {"Cu": [2.27, 2.4, 2.44, 2.44, 2.45, 2.45, 2.47, 2.62, 2.62, 2.7]}, "next_atom_beyond_those_A": 3.44, "Voronoi_volume_A3": 11.8}, "nearest_atom_to_that_site_now_A": 1.69, "Ir_to_that_A": 4.39, "over_the_lowest_form_eV": {"r²SCAN": 0.45}}, {"form": "G", "Ir": {"height_A": 1.18, "neighbours_A": {"Cu": [2.4, 2.44, 2.48, 2.52, 2.54, 2.57, 2.61, 2.62, 2.74, 2.8]}, "next_atom_beyond_those_A": 3.11, "Voronoi_volume_A3": 13.0, "from_the_nearest_Cu_site_A": 0.81, "Bader_charge_e": -0.65}, "emptiest_Cu_site_before_it_was_emptied": {"height_A": 1.67, "neighbours_A": {"Cu": [2.45, 2.45, 2.47, 2.53, 2.53, 2.59, 2.6, 2.6, 2.6, 2.61, 2.61]}, "next_atom_beyond_those_A": 3.34, "Voronoi_volume_A3": 12.5}, "nearest_atom_to_that_site_now_A": 1.26, "Ir_to_that_A": 1.67, "host_atoms_well_off_their_sites": 3, "over_the_lowest_form_eV": {"r²SCAN": 0.57}}, {"form": "H", "Ir": {"height_A": 1.28, "neighbours_A": {"Cu": [2.43, 2.45, 2.47, 2.49, 2.54, 2.56, 2.59, 2.64, 2.65, 2.75, 2.79, 2.9]}, "next_atom_beyond_those_A": 3.51, "Voronoi_volume_A3": 12.3, "from_the_nearest_Cu_site_A": 1.19, "Bader_charge_e": -0.68}, "emptiest_Cu_site_before_it_was_emptied": {"height_A": 1.13, "neighbours_A": {"Cu": [2.27, 2.4, 2.44, 2.44, 2.45, 2.45, 2.47, 2.62, 2.62, 2.7]}, "next_atom_beyond_those_A": 3.44, "Voronoi_volume_A3": 11.8}, "nearest_atom_to_that_site_now_A": 1.3, "Ir_to_that_A": 1.3, "host_atoms_well_off_their_sites": 2, "over_the_lowest_form_eV": {"r²SCAN": 0.63}}], "lowest_form_over_the_lowest_state_of_Ir_here_eV": {"r²SCAN": 0.47, "PBEsol": 0.47, "RPBE": 0.37}, "main_hops": [{"hop": 1, "between_forms": ["D", "one that isn't listed"], "atoms_that_move_A": [["Cu", 2.34], ["Cu", 2.06], ["Cu", 1.03]], "Cu_at_the_top": {"height_A": 1.2, "neighbours_A": {"Cu": [2.31, 2.33, 2.41, 2.43, 2.46, 2.48, 2.6, 2.6, 2.74]}, "next_atom_beyond_those_A": 2.93, "Voronoi_volume_A3": 12.1, "Bader_charge_e": -0.04}, "top_over_the_lowest_form_eV": {"r²SCAN": 0.61}}, {"hop": 2, "between_forms": ["C", "E"], "atoms_that_move_A": [["Cu", 2.31], ["Ir", 2.08]], "Ir_at_the_top": {"height_A": 1.16, "neighbours_A": {"Cu": [2.37, 2.44, 2.51, 2.57, 2.59, 2.6, 2.6, 2.67, 2.69, 2.84, 2.92]}, "next_atom_beyond_those_A": 3.12, "Voronoi_volume_A3": 13.0, "Bader_charge_e": -0.64}, "top_over_its_two_ends_eV": {"r²SCAN": [0.59, 0.22]}, "top_over_the_lowest_form_eV": {"r²SCAN": 0.65}}, {"hop": 3, "between_forms": ["G", "D"], "atoms_that_move_A": [["Cu", 1.67], ["Cu", 1.18], ["Cu", 1.05], ["Cu", 1.05], ["Cu", 1.03], ["Cu", 0.93], ["Cu", 0.9]], "Cu_at_the_top": {"height_A": 0.66, "neighbours_A": {"Cu": [2.49, 2.51, 2.55, 2.56, 2.56, 2.59, 2.61, 2.66, 2.69, 2.69, 2.7, 2.98]}, "next_atom_beyond_those_A": 3.54, "Voronoi_volume_A3": 12.9, "Bader_charge_e": 0.02}, "top_over_its_two_ends_eV": {"r²SCAN": [0.12, 0.34]}, "top_over_the_lowest_form_eV": {"r²SCAN": 0.69}}, {"hop": 4, "between_forms": ["H", "F"], "atoms_that_move_A": [["Cu", 1.55], ["Ir", 1.31], ["Cu", 1.05], ["Cu", 0.91]], "Ir_at_the_top": {"height_A": 1.24, "neighbours_A": {"Cu": [2.41, 2.43, 2.43, 2.47, 2.48, 2.5, 2.57, 2.65, 2.73, 2.89, 2.95]}, "next_atom_beyond_those_A": 3.39, "Voronoi_volume_A3": 12.4, "Bader_charge_e": -0.69}, "top_over_its_two_ends_eV": {"r²SCAN": [0.2, 0.38]}, "top_over_the_lowest_form_eV": {"r²SCAN": 0.82}}], "lowest_route_along_[001]": {"hops_in_a_repeat": 7, "repeat_A": {"[001]": 3.58, "[1-20]": 0.0}, "highest_hop": 3, "migration_barrier_eV": {"r²SCAN": 0.69, "PBEsol": 0.68, "RPBE": 0.55}}, "lowest_route_along_[1-20]": {"hops_in_a_repeat": 9, "repeat_A": {"[001]": 1.79, "[1-20]": 4.0}, "highest_hop": 4, "migration_barrier_eV": {"r²SCAN": 0.82, "PBEsol": 0.84, "RPBE": 0.62}}}, {"defect": "Ir as an interstitial, or on a site beside an interstitial Cu atom", "searched": {"PET-MAD": {"starts": 146, "forms": 34, "paths": 346}, "r²SCAN": {"forms": 11, "paths": 11, "further_tops_looked_at": 7}}, "forms": [{"form": "A", "Ir": {"height_A": 0.0, "neighbours_A": {"Cu": [2.6, 2.63, 2.63, 2.64, 2.64, 2.67, 2.67, 2.7, 2.7, 2.71, 2.71, 2.79, 2.79]}, "next_atom_beyond_those_A": 3.56, "Voronoi_volume_A3": 13.7, "from_the_nearest_Cu_site_A": 0.09, "Bader_charge_e": -0.57}, "Cu_atom_farthest_off_a_site": {"height_A": 0.0, "neighbours_A": {"Cu": [2.27, 2.27, 2.33, 2.33, 2.35, 2.35, 2.36, 2.57, 2.86, 2.86], "Ir": [2.6]}, "next_atom_beyond_those_A": 3.59, "Voronoi_volume_A3": 10.4, "from_the_nearest_Cu_site_A": 1.99}, "Ir_to_that_A": 2.6, "host_atoms_well_off_their_sites": 1, "over_the_lowest_form_eV": {"r²SCAN": 0.0}}, {"form": "B", "Ir": {"height_A": 1.14, "neighbours_A": {"Cu": [2.4, 2.44, 2.47, 2.47, 2.51, 2.52, 2.53, 2.6, 2.68, 2.7, 2.8]}, "next_atom_beyond_those_A": 3.4, "Voronoi_volume_A3": 12.3, "from_the_nearest_Cu_site_A": 0.17, "Bader_charge_e": -0.67}, "Cu_atom_farthest_off_a_site": {"height_A": 0.05, "neighbours_A": {"Cu": [2.24, 2.27, 2.33, 2.35, 2.4, 2.44, 2.48, 2.54], "Ir": [2.44]}, "next_atom_beyond_those_A": 2.95, "Voronoi_volume_A3": 10.6, "from_the_nearest_Cu_site_A": 1.86}, "Ir_to_that_A": 2.44, "host_atoms_well_off_their_sites": 1, "over_the_lowest_form_eV": {"r²SCAN": 0.51}}, {"form": "C", "Ir": {"height_A": 0.0, "neighbours_A": {"Cu": [2.34, 2.34, 2.49, 2.49, 2.49, 2.5, 2.5, 2.52, 2.66, 2.86, 2.88]}, "next_atom_beyond_those_A": 3.23, "Voronoi_volume_A3": 11.7, "from_the_nearest_Cu_site_A": 1.75, "Bader_charge_e": -0.7}, "over_the_lowest_form_eV": {"r²SCAN": 0.95}}, {"form": "D", "Ir": {"height_A": 0.78, "neighbours_A": {"Cu": [2.51, 2.51, 2.54, 2.56, 2.6, 2.63, 2.63, 2.66, 2.66, 2.79, 2.8, 3.03]}, "next_atom_beyond_those_A": 3.35, "Voronoi_volume_A3": 13.4, "from_the_nearest_Cu_site_A": 1.31, "Bader_charge_e": -0.59}, "Cu_atom_farthest_off_a_site": {"height_A": 0.18, "neighbours_A": {"Cu": [2.26, 2.33, 2.33, 2.37, 2.37, 2.43, 2.47, 2.48, 2.59, 2.6, 2.98]}, "next_atom_beyond_those_A": 3.55, "Voronoi_volume_A3": 10.7, "from_the_nearest_Cu_site_A": 1.87}, "Ir_to_that_A": 4.25, "host_atoms_well_off_their_sites": 4, "over_the_lowest_form_eV": {"r²SCAN": 1.04}}], "lowest_form_over_the_lowest_state_of_Ir_here_eV": {"r²SCAN": 0.26, "PBEsol": 0.25, "RPBE": 0.24}, "main_hops": [{"hop": 1, "between_forms": ["one that isn't listed", "one that isn't listed"], "atoms_that_move_A": [["Cu", 2.4], ["Cu", 2.2]], "Cu_at_the_top": {"height_A": 0.05, "neighbours_A": {"Cu": [2.23, 2.26, 2.31, 2.44, 2.49, 2.55, 2.58], "Ir": [2.47]}, "next_atom_beyond_those_A": 3.06, "Voronoi_volume_A3": 12.3, "Bader_charge_e": 0.04}, "top_over_the_lowest_form_eV": {"r²SCAN": 1.19}}, {"hop": 2, "between_forms": ["one that isn't listed", "B"], "atoms_that_move_A": [["Cu", 2.4], ["Cu", 2.21]], "Cu_at_the_top": {"height_A": 0.05, "neighbours_A": {"Cu": [2.23, 2.26, 2.31, 2.45, 2.53, 2.56, 2.58], "Ir": [2.47]}, "next_atom_beyond_those_A": 3.06, "Voronoi_volume_A3": 12.4, "Bader_charge_e": 0.04}, "top_over_the_lowest_form_eV": {"r²SCAN": 1.19}}, {"hop": 3, "between_forms": ["one that isn't listed", "C"], "atoms_that_move_A": [["Ir", 2.3], ["Cu", 2.26]], "Ir_at_the_top": {"height_A": 0.23, "neighbours_A": {"Cu": [2.35, 2.41, 2.44, 2.45, 2.5, 2.52, 2.56, 2.58, 2.6, 2.79]}, "next_atom_beyond_those_A": 3.25, "Voronoi_volume_A3": 12.1, "Bader_charge_e": -0.67}, "top_over_the_lowest_form_eV": {"r²SCAN": 1.21}}, {"hop": 4, "between_forms": ["B", "C"], "atoms_that_move_A": [["Ir", 2.31], ["Cu", 2.25]], "Ir_at_the_top": {"height_A": 0.21, "neighbours_A": {"Cu": [2.35, 2.42, 2.43, 2.45, 2.49, 2.51, 2.55, 2.59, 2.59, 2.75]}, "next_atom_beyond_those_A": 3.25, "Voronoi_volume_A3": 12.0, "Bader_charge_e": -0.68}, "top_over_its_two_ends_eV": {"r²SCAN": [0.71, 0.28]}, "top_over_the_lowest_form_eV": {"r²SCAN": 1.22}}, {"hop": 5, "between_forms": ["one that isn't listed", "one that isn't listed"], "atoms_that_move_A": [["Cu", 2.56], ["Cu", 2.2]], "Cu_at_the_top": {"height_A": 0.22, "neighbours_A": {"Cu": [2.19, 2.29, 2.35, 2.43, 2.55, 2.6], "Ir": [2.34]}, "next_atom_beyond_those_A": 2.87, "Voronoi_volume_A3": 12.3, "Bader_charge_e": 0.05}, "top_over_the_lowest_form_eV": {"r²SCAN": 1.3}}, {"hop": 6, "between_forms": ["D", "B"], "atoms_that_move_A": [["Cu", 2.03], ["Cu", 1.64], ["Ir", 1.52], ["Cu", 0.98]], "Ir_at_the_top": {"height_A": 0.99, "neighbours_A": {"Cu": [2.46, 2.47, 2.48, 2.54, 2.54, 2.57, 2.64, 2.67, 2.76, 2.85]}, "next_atom_beyond_those_A": 3.13, "Voronoi_volume_A3": 13.4, "Bader_charge_e": -0.6}, "top_over_its_two_ends_eV": {"r²SCAN": [0.28, 0.81]}, "top_over_the_lowest_form_eV": {"r²SCAN": 1.32}}], "lowest_route_along_[001]": {"hops_in_a_repeat": 4, "repeat_A": {"[001]": 3.58, "[1-20]": 0.0}, "highest_hop": 4, "migration_barrier_eV": {"r²SCAN": 1.22, "PBEsol": 1.25, "RPBE": 0.91}}, "lowest_route_along_[1-20]": {"hops_in_a_repeat": 4, "repeat_A": {"[001]": 1.79, "[1-20]": 4.0}, "highest_hop": 6, "migration_barrier_eV": {"r²SCAN": 1.32, "PBEsol": 1.34, "RPBE": 1.08}}}], "result": {"in the perfect crystal": {"carried_in_r²SCAN_by": "Ir in place of Cu, with one Cu vacancy", "activation_energy_eV": {"r²SCAN": 2.64, "PBEsol": 2.73, "RPBE": 2.36}}, "along [001]": {"carried_in_r²SCAN_by": "Ir in place of Cu, with one Cu vacancy", "activation_energy_eV": {"r²SCAN": 1.16, "PBEsol": 1.15, "RPBE": 0.91}}, "along [1-20]": {"carried_in_r²SCAN_by": "Ir in place of Cu, with one Cu vacancy", "activation_energy_eV": {"r²SCAN": 1.3, "PBEsol": 1.31, "RPBE": 0.99}}, "segregation_energy_eV_negative_if_bound": {"r²SCAN": -0.15, "PBEsol": -0.14, "RPBE": -0.01}, "easiest_top_over_the_lowest_state_in_the_perfect_crystal_eV": {"r²SCAN": 1.01, "PBEsol": 1.01, "RPBE": 0.9}, "easiest_direction_less_the_perfect_crystal_eV": {"r²SCAN": -1.48, "PBEsol": -1.58, "RPBE": -1.44}, "agreement": "The methods agree on the sign. In r²SCAN, PBEsol and RPBE the activation energy is lower along the boundary. They span 0.14 eV, or 9% of the largest.", "with_the_segregation_energy_counted": {"about": "That difference plus the segregation energy is the change in the activation energy of the flux of Ir, while it's dilute and in equilibrium with the perfect crystal. A strongly bound one soon fills its sites, and then gains less.", "easiest_direction_less_the_perfect_crystal_eV": {"r²SCAN": -1.62, "PBEsol": -1.72, "RPBE": -1.45}, "agreement": "The methods agree on the sign. In r²SCAN, PBEsol and RPBE that flux has a lower activation energy along the boundary. They span 0.27 eV, or 16% of the largest."}, "log10_rates": {"about": "The common logarithm of (kT/h) exp(−E/kT), per second, with that activation energy as E. The prefactor is assumed, and entropies and correlation are left out, so it may be off by a few powers of ten.", "at_100_C": {"easiest direction": {"r²SCAN": -2.8, "PBEsol": -2.6, "RPBE": 0.6, "spread": 3.4}, "perfect crystal": {"r²SCAN": -22.8, "PBEsol": -24.0, "RPBE": -19.0, "spread": 5.0}}, "at_400_C": {"easiest direction": {"r²SCAN": 4.5, "PBEsol": 4.5, "RPBE": 6.3, "spread": 1.8}, "perfect crystal": {"r²SCAN": -6.6, "PBEsol": -7.3, "RPBE": -4.5, "spread": 2.8}}}}, "structures": {"of": "Ir in place of Cu, with one Cu vacancy, at the boundary, relaxed in r²SCAN", "cell_A": [[10.727, 0.0, 0.0], [3.5757, 7.9954, 0.0], [0.0, 0.0, 24.6857]], "boundary_at_z_A": 12.34, "symbols": "Cu Cu Cu Cu Cu Cu Cu Cu Cu Cu Cu Cu Cu Cu Cu Cu Cu Cu Cu Cu Cu Cu Cu Cu Cu Cu Cu Cu Cu Cu Cu Cu Cu Cu Cu Cu Cu Cu Cu Cu Cu Cu Cu Cu Cu Cu Cu Cu Cu Cu Cu Cu Cu Cu Cu Cu Cu Cu Cu Cu Cu Cu Cu Cu Cu Cu Cu Cu Cu Cu Cu Cu Cu Cu Cu Cu Cu Cu Cu Cu Cu Cu Cu Cu Cu Cu Cu Cu Cu Cu Cu Cu Cu Cu Cu Cu Cu Cu Cu Cu Cu Cu Cu Cu Cu Cu Cu Cu Cu Cu Cu Cu Cu Cu Cu Cu Cu Cu Cu Cu Cu Cu Cu Cu Cu Cu Cu Cu Cu Cu Cu Cu Cu Cu Cu Cu Cu Cu Cu Cu Cu Cu Cu Cu Cu Cu Cu Cu Cu Cu Cu Cu Cu Cu Cu Cu Cu Cu Cu Cu Cu Cu Cu Cu Cu Cu Cu Cu Cu Cu Cu Cu Cu Cu Cu Cu Cu Cu Ir", "lowest_form_A": [[-0.89, 3.9, 0.0], [0.89, 2.36, 1.13], [2.68, 0.77, 1.67], [2.68, 0.77, 23.01], [0.89, 2.36, 23.55], [2.68, 3.9, 0.0], [4.47, 2.36, 1.13], [6.26, 0.77, 1.67], [6.26, 0.77, 23.01], [4.47, 2.36, 23.55], [0.89, 7.9, 0.0], [2.68, 6.36, 1.13], [4.47, 4.77, 1.67], [4.47, 4.77, 23.01], [2.68, 6.36, 23.55], [6.26, 3.9, 0.0], [8.04, 2.36, 1.13], [9.83, 0.77, 1.67], [9.83, 0.77, 23.01], [8.04, 2.36, 23.55], [4.47, 7.9, 0.0], [6.26, 6.36, 1.13], [8.04, 4.77, 1.67], [8.04, 4.77, 23.01], [6.26, 6.36, 23.55], [8.04, 7.9, 0.0], [9.83, 6.36, 1.13], [11.62, 4.77, 1.67], [11.62, 4.77, 23.01], [9.83, 6.36, 23.55], [-0.89, 3.21, 2.57], [0.89, 1.57, 3.41], [0.9, 3.99, 4.16], [-0.89, 2.4, 4.98], [0.88, 0.78, 5.8], [0.9, 3.19, 6.57], [2.67, 1.57, 7.4], [0.86, -0.02, 8.24], [0.9, 2.42, 8.96], [2.67, 0.75, 9.79], [-0.91, 3.19, 10.65], [0.9, 1.61, 11.2], [0.91, 1.66, 13.47], [-0.91, 3.23, 14.03], [2.68, 0.8, 14.9], [0.91, 2.46, 15.72], [0.87, 0.02, 16.46], [2.67, 1.61, 17.29], [0.9, 3.22, 18.11], [0.89, 0.8, 18.88], [-0.89, 2.42, 19.71], [0.9, 4.0, 20.52], [0.89, 1.58, 21.28], [-0.89, 3.21, 22.12], [2.68, 3.2, 2.57], [4.47, 1.57, 3.41], [4.47, 3.98, 4.16], [2.68, 2.38, 4.98], [4.47, 0.78, 5.8], [4.46, 3.18, 6.57], [6.26, 1.58, 7.39], [4.47, -0.02, 8.2], [4.45, 2.41, 8.95], [6.28, 0.75, 9.78], [2.69, 3.27, 10.8], [4.49, 1.62, 11.2], [6.26, 0.06, 12.34], [4.49, 1.63, 13.47], [2.7, 3.28, 13.87], [6.27, 0.79, 14.91], [4.45, 2.45, 15.72], [4.47, 0.01, 16.49], [6.25, 1.62, 17.3], [4.46, 3.21, 18.11], [4.47, 0.8, 18.89], [2.68, 2.4, 19.71], [4.47, 4.0, 20.52], [4.47, 1.58, 21.27], [2.68, 3.21, 22.12], [0.9, 7.2, 2.57], [2.68, 5.57, 3.41], [2.68, 7.98, 4.18], [0.9, 6.39, 4.99], [2.68, 4.78, 5.8], [2.68, 7.18, 6.6], [4.44, 5.58, 7.42], [2.68, 3.98, 8.22], [2.67, 6.37, 9.07], [4.41, 4.78, 9.86], [1.02, 7.11, 10.86], [4.58, 4.02, 12.32], [2.68, 5.67, 12.86], [0.94, 7.22, 13.91], [4.39, 4.82, 14.79], [2.67, 6.42, 15.58], [2.68, 4.01, 16.46], [4.43, 5.61, 17.26], [2.68, 7.21, 18.07], [2.68, 4.8, 18.88], [0.9, 6.4, 19.69], [2.68, 8.0, 20.5], [2.68, 5.58, 21.27], [0.9, 7.21, 22.11], [6.26, 3.2, 2.57], [8.05, 1.57, 3.41], [8.04, 3.99, 4.17], [6.26, 2.39, 4.98], [8.05, 0.79, 5.81], [8.05, 3.2, 6.57], [9.84, 1.6, 7.39], [8.07, -0.03, 8.23], [8.05, 2.41, 8.93], [9.82, 0.76, 9.81], [6.26, 3.21, 10.62], [8.01, 1.6, 11.2], [9.81, 0.27, 12.38], [8.0, 1.68, 13.48], [6.24, 3.25, 14.06], [9.82, 0.83, 14.9], [8.04, 2.45, 15.76], [8.06, 0.01, 16.46], [9.84, 1.63, 17.3], [8.04, 3.23, 18.11], [8.05, 0.81, 18.88], [6.26, 2.41, 19.7], [8.04, 4.01, 20.52], [8.05, 1.58, 21.27], [6.26, 3.21, 22.12], [4.47, 7.2, 2.57], [6.26, 5.57, 3.41], [6.25, 7.98, 4.17], [4.46, 6.38, 4.99], [6.25, 4.79, 5.8], [6.24, 7.18, 6.58], [8.05, 5.59, 7.39], [6.23, 4.0, 8.19], [6.22, 6.4, 8.95], [8.04, 4.77, 9.77], [4.3, 7.12, 10.84], [6.26, 5.65, 11.2], [8.02, 4.07, 12.34], [6.26, 5.67, 13.46], [4.38, 7.22, 13.94], [8.04, 4.8, 14.9], [6.22, 6.43, 15.73], [6.22, 4.04, 16.48], [8.04, 5.62, 17.28], [6.24, 7.21, 18.1], [6.24, 4.81, 18.88], [4.46, 6.4, 19.69], [6.25, 7.99, 20.51], [6.25, 5.58, 21.27], [4.47, 7.21, 22.12], [8.05, 7.2, 2.57], [9.84, 5.57, 3.41], [9.84, 7.98, 4.17], [8.04, 6.39, 4.99], [9.84, 4.79, 5.8], [9.85, 7.19, 6.58], [11.65, 5.58, 7.41], [9.85, 4.0, 8.2], [9.87, 6.4, 8.96], [11.68, 4.77, 9.86], [8.07, 7.2, 10.63], [9.83, 5.6, 11.2], [11.52, 4.03, 12.32], [9.83, 5.64, 13.46], [8.07, 7.22, 14.05], [11.7, 4.81, 14.78], [9.87, 6.43, 15.72], [9.86, 4.03, 16.47], [11.65, 5.61, 17.26], [9.85, 7.21, 18.1], [9.84, 4.81, 18.88], [8.04, 6.4, 19.69], [9.84, 8.0, 20.51], [9.84, 5.58, 21.27], [8.04, 7.21, 22.11], [2.7, 0.08, 12.34]], "top_of_the_easiest_route_A": [[-0.89, 3.9, 0.0], [0.89, 2.36, 1.13], [2.68, 0.77, 1.67], [2.68, 0.77, 23.01], [0.89, 2.36, 23.55], [2.68, 3.9, 0.0], [4.47, 2.36, 1.13], [6.26, 0.77, 1.67], [6.26, 0.77, 23.01], [4.47, 2.36, 23.55], [0.89, 7.9, 0.0], [2.68, 6.36, 1.13], [4.47, 4.77, 1.67], [4.47, 4.77, 23.01], [2.68, 6.36, 23.55], [6.26, 3.9, 0.0], [8.04, 2.36, 1.13], [9.83, 0.77, 1.67], [9.83, 0.77, 23.01], [8.04, 2.36, 23.55], [4.47, 7.9, 0.0], [6.26, 6.36, 1.13], [8.04, 4.77, 1.67], [8.04, 4.77, 23.01], [6.26, 6.36, 23.55], [8.04, 7.9, 0.0], [9.83, 6.36, 1.13], [11.62, 4.77, 1.67], [11.62, 4.77, 23.01], [9.83, 6.36, 23.55], [-0.9, 3.19, 2.56], [0.88, 1.54, 3.4], [0.89, 3.95, 4.15], [-0.91, 2.35, 4.97], [0.86, 0.73, 5.79], [0.88, 3.15, 6.53], [2.66, 1.53, 7.34], [0.84, -0.14, 8.18], [0.86, 2.34, 8.82], [2.61, 0.63, 9.68], [-1.04, 3.08, 10.79], [2.67, 0.12, 12.37], [0.89, 1.74, 13.55], [-0.92, 3.31, 14.07], [2.72, 0.89, 14.88], [0.91, 2.52, 15.76], [0.88, 0.08, 16.45], [2.7, 1.65, 17.29], [0.91, 3.25, 18.12], [0.9, 0.84, 18.88], [-0.89, 2.44, 19.7], [0.9, 4.02, 20.52], [0.9, 1.59, 21.27], [-0.89, 3.22, 22.12], [2.68, 3.19, 2.56], [4.47, 1.54, 3.4], [4.46, 3.95, 4.16], [2.67, 2.34, 4.96], [4.47, 0.73, 5.78], [4.46, 3.13, 6.55], [6.28, 1.49, 7.39], [4.44, -0.08, 8.15], [4.46, 2.34, 8.87], [6.11, 0.74, 9.8], [2.67, 4.12, 11.03], [3.98, 1.99, 11.16], [6.21, 0.05, 12.31], [4.57, 1.68, 13.37], [2.73, 3.32, 13.79], [6.31, 0.82, 14.85], [4.48, 2.48, 15.68], [4.49, 0.06, 16.48], [6.27, 1.65, 17.27], [4.48, 3.24, 18.09], [4.48, 0.83, 18.88], [2.69, 2.42, 19.7], [4.47, 4.02, 20.51], [4.48, 1.59, 21.27], [2.69, 3.22, 22.12], [0.9, 7.19, 2.57], [2.68, 5.54, 3.41], [2.67, 7.94, 4.18], [0.9, 6.33, 4.99], [2.66, 4.72, 5.8], [2.64, 7.1, 6.64], [4.44, 5.49, 7.41], [2.66, 3.93, 8.26], [2.68, 6.24, 9.19], [4.59, 4.67, 9.8], [1.24, 6.73, 11.21], [4.69, 4.13, 12.38], [2.77, 5.75, 13.0], [0.99, 7.29, 13.85], [4.43, 4.87, 14.81], [2.69, 6.47, 15.59], [2.71, 4.05, 16.44], [4.46, 5.66, 17.26], [2.69, 7.24, 18.07], [2.7, 4.83, 18.88], [0.91, 6.43, 19.69], [2.69, 8.02, 20.5], [2.69, 5.59, 21.27], [0.9, 7.22, 22.12], [6.26, 3.19, 2.57], [8.04, 1.54, 3.41], [8.04, 3.96, 4.16], [6.26, 2.34, 4.98], [8.04, 0.71, 5.81], [8.04, 3.12, 6.56], [9.79, 1.5, 7.38], [8.09, -0.1, 8.39], [8.03, 2.31, 8.98], [10.01, 0.72, 9.86], [6.32, 3.04, 10.79], [8.03, 1.2, 11.1], [9.99, 0.37, 12.35], [8.03, 1.75, 13.34], [6.29, 3.3, 14.07], [9.8, 0.88, 14.89], [8.04, 2.48, 15.71], [8.07, 0.05, 16.46], [9.83, 1.67, 17.3], [8.05, 3.26, 18.1], [8.06, 0.84, 18.88], [6.26, 2.43, 19.7], [8.05, 4.02, 20.51], [8.05, 1.59, 21.27], [6.26, 3.22, 22.12], [4.46, 7.19, 2.57], [6.25, 5.55, 3.41], [6.24, 7.95, 4.16], [4.44, 6.34, 5.0], [6.24, 4.73, 5.78], [6.23, 7.12, 6.56], [8.03, 5.52, 7.35], [6.27, 3.89, 8.17], [6.26, 6.31, 8.92], [8.03, 4.69, 9.76], [4.41, 7.06, 10.88], [6.33, 5.58, 11.2], [8.03, 4.16, 12.4], [6.28, 5.75, 13.47], [4.46, 7.3, 14.0], [8.05, 4.88, 14.93], [6.25, 6.5, 15.74], [6.24, 4.08, 16.48], [8.05, 5.66, 17.3], [6.25, 7.25, 18.11], [6.25, 4.84, 18.88], [4.47, 6.43, 19.69], [6.26, 8.02, 20.52], [6.26, 5.59, 21.27], [4.47, 7.22, 22.12], [8.04, 7.19, 2.57], [9.83, 5.55, 3.4], [9.84, 7.94, 4.17], [8.04, 6.35, 4.98], [9.83, 4.74, 5.78], [9.86, 7.13, 6.59], [11.61, 5.52, 7.44], [9.78, 3.91, 8.17], [9.79, 6.37, 8.95], [11.46, 4.65, 9.8], [7.97, 7.28, 10.69], [9.72, 5.64, 11.2], [11.41, 4.22, 12.39], [9.82, 5.76, 13.48], [8.05, 7.31, 14.05], [11.7, 4.87, 14.81], [9.88, 6.48, 15.74], [9.86, 4.08, 16.49], [11.67, 5.64, 17.26], [9.86, 7.24, 18.11], [9.85, 4.84, 18.88], [8.05, 6.43, 19.7], [9.84, 8.02, 20.52], [9.84, 5.59, 21.27], [8.05, 7.22, 22.12], [1.24, 1.98, 11.22]]}, "notes_on_the_results": {"doubts": ["For Ir in place of Cu, with one Cu vacancy, at the boundary: its highest hop along [001] moves 7 atoms at once, by 7.8 Å in all, in a cell only 8.8 Å wide, so its barrier may depend on that width."]}, "run_times": ["search for forms and paths on the learned potential PET-MAD, 24 runs (107 to 181 atoms): 1 to 4,444 s each on 8 vCPUs (AMD EPYC, AMD EPYC 9755, Intel Xeon).", "search for forms and paths on the learned potential PET-MAD, 2 runs (179 to 181 atoms): 3,259 to 6,783 s each on 16 vCPUs (AMD EPYC 9755).", "force constants on the learned potential PET-MAD, from which DFT's optimiser starts, 21 runs (179 to 181 atoms): 74 to 367 s each on 8 vCPUs (AMD EPYC 9755).", "r²SCAN relaxations of forms, paths and saddles in the DFT code, 26 runs (179 to 181 atoms): 13 to 112 s each on one H100.", "r²SCAN single point, with a search for lower electronic states, in the DFT code, 29 runs (107 to 181 atoms): 41 to 98 s each on one H100.", "PBEsol stresses of the perfect crystal, for its lattice, in the DFT code (1 atoms): 4 s on 16 vCPUs (AMD EPYC).", "PBEsol single point, with a search for lower electronic states, in the DFT code, 11 runs (179 to 181 atoms): 30 to 32 s each on one H100.", "RPBE stresses of the perfect crystal, for its lattice, in the DFT code (1 atoms): 5 s on 16 vCPUs (AMD EPYC).", "RPBE single point, with a search for lower electronic states, in the DFT code, 11 runs (179 to 181 atoms): 32 to 42 s each on one H100.", "r²SCAN single point, with a search for lower electronic states, in the DFT code (180 atoms): 584 s on 32 vCPUs (AMD EPYC).", "PBEsol single point, with a search for lower electronic states, in the DFT code (180 atoms): 609 s on 16 vCPUs (AMD EPYC).", "RPBE single point, with a search for lower electronic states, in the DFT code (180 atoms): 500 s on 16 vCPUs (AMD EPYC).", "r²SCAN relaxations of forms, paths and saddles in the DFT code, 7 runs (107 to 108 atoms): 283 to 563 s each on 8 vCPUs (AMD EPYC 9755).", "PBEsol single point, with a search for lower electronic states, in the DFT code, 5 runs (107 to 108 atoms): 311 to 838 s each on 8 vCPUs (AMD EPYC, AMD EPYC 9755).", "RPBE single point, with a search for lower electronic states, in the DFT code, 5 runs (107 to 108 atoms): 339 to 964 s each on 8 vCPUs (AMD EPYC, AMD EPYC 9755).", "r²SCAN single point, with a search for lower electronic states, in the DFT code (108 atoms): 474 s on 16 vCPUs (AMD EPYC)."]}